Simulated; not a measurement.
{"formula": "AgCuCd2F8", "space_group": "P-1", "property": "magnetic ground state among collinear orders", "method": {"name": "r²SCAN", "program": "dft", "known_error": "On insulators without a U in our tests, it told rightly whether a magnet has a net moment or is an antiferromagnet in 124 of 135, missed measured ordered moments by 0.4 μB on average, and gave an order to 9 of 22 that really have none. Its competing phases and elements may have used any of our builds. Put on one zero, their energies agreed within 0.13 meV per atom in nine of ten, but about one magnetic run in fifty ended in another state."}, "notes": ["The moments are spins alone, and a site's is that within a sphere whose radius is about 0.4 of its atom's shortest bond.", "A label such as F1 counts that element's sites, in the structure's order."], "caution": "Some of these results are doubtful; see the notes after them.", "values": {"magnetic_order": "ferrimagnetic", "kind_of_order_is_decided_in_this_method": true, "net_moment_μB_per_formula_unit": 0.0, "site_moments_μB": {"Ag": 0.58, "Cu": -0.76, "F1": 0.09, "F2": -0.06, "F3": -0.06, "F4": 0.1}, "list_of_orders": [{"order": "spins opposed in all of the Ag–Ag pairs at 3.85 Å, none of the Ag–Cu pairs at 3.86 Å and none of the Ag–Ag pairs at 5.30 Å", "energy_meV_per_magnetic_atom": -2.0}, {"order": "the ground state's order (spins opposed in none of the Ag–Ag pairs at 3.85 Å, all of the Ag–Cu pairs at 3.86 Å and none of the Ag–Ag pairs at 5.30 Å)", "energy_meV_per_magnetic_atom": -1.8}, {"order": "spins opposed in all of the Ag–Ag pairs at 3.85 Å, none of the Ag–Cu pairs at 3.86 Å and all of the Ag–Ag pairs at 5.30 Å", "energy_meV_per_magnetic_atom": -1.8}, {"order": "parallel spins", "energy_meV_per_magnetic_atom": 0}]}, "structure": {"cell": {"a": 3.854, "b": 5.303, "c": 7.715, "alpha": 82.69, "beta": 88.85, "gamma": 82.52}, "sites": [["Ag", "1a", 0, 0, 0], ["Cu", "1b", 0, 0, 0.5], ["Cd", "2i", 0.4961, 0.4883, 0.2564], ["F", "2i", 0.053, 0.2728, 0.7765], ["F", "2i", 0.0587, 0.2202, 0.292], ["F", "2i", 0.4117, 0.7614, 0.4723], ["F", "2i", 0.4526, 0.7466, 0.9726]], "relaxed_in": "r²SCAN", "starting_structure": "a calculated one from the Alexandria database"}, "ground_state": {"method": "r²SCAN", "program": "dft", "energy_above_hull_meV_per_atom": 32}, "notes_on_the_results": {"notes": ["By their coarse meshes of k-points, the list's energies can be several meV off.", "Spins are opposed in all of the Ag–Cu pairs at 3.86 Å and in none of the Ag–Ag pairs at 5.30 Å.", "No state is clearly lower than this one, of those found from 13 collinear starts. The list's distances and energies, per Ag or Cu atom, are from rougher runs with fewer k-points, on the structure relaxed from parallel spins. With the full k-points, and relaxed only where that promised a gain, this state lies 1.8 meV per Ag or Cu atom below parallel spins. Relaxing this order promised next to no gain, so its structure is the one to which the parallel start relaxed. The list leaves out further states, from −1.5 up.", "Without a U, the gap in r²SCAN of a compound with moments on an open d shell can be several times too narrow."]}}